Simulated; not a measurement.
{"formula": "Cu5Al2Si", "space_group": "Pbam", "property": "Bader charges", "method": {"name": "r²SCAN, with Bader's analysis of the density", "program": "our DFT code", "known_error": "In our tests on over 100 crystals, our DFT code's and VASP's mean charges of an element differed by 0.01 e in the median, and by about 0.3 e at most, in perchlorates, where our DFT code's match a calculation with all the electrons."}, "notes": ["Sites are numbered by element in the order of the structure's list, and are given only where an element's atoms differ by 0.05 e or more.", "A Bader charge is not an oxidation state: in a salt it's usually smaller, and in an alloy it also counts how the atoms share the space.", "Our own script averages the atoms' charges, and gives any maximum of the density on a bond between two like atoms of a non-metal or metalloid to those atoms.", "Electrons between the atoms, as in an electride, count as an atom's unless the density has a maximum there."], "structure": {"cell": {"a": 5.196, "b": 10.288, "c": 3.683}, "sites": [["Cu", "2a", 0, 0, 0], ["Cu", "4g", 0.0098, 0.2571, 0], ["Cu", "4h", 0.2366, 0.6185, 0.5], ["Al", "4h", 0.2288, 0.8661, 0.5], ["Si", "2c", 0, 0.5, 0]], "relaxed_in": "r²SCAN", "starting_structure": "a calculated one from the Alexandria database"}, "values": {"mean_charges_e": {"Cu": -0.54, "Al": 1.7, "Si": -0.73}, "charges_of_unlike_sites_e": {"Cu1": -0.48, "Cu2": -0.61, "Cu3": -0.5}, "mean_basin_volumes_Å3": {"Cu": 13.7, "Al": 6.8, "Si": 16.5}}, "ground_state": {"method": "r²SCAN", "program": "our DFT code", "energy_above_hull_meV_per_atom": 77, "magnetic_order": "none"}, "run_times": {"this_property": ["Our DFT code, r²SCAN single point with Bader charges (16 atoms, 440 k-points): 13 s on 16 vCPUs (AMD EPYC)."]}}